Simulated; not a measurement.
{"material": "CoSn₂ with Cu on 3 of 8 Co sites", "family": "alloyed compounds of solder joints and wire bonds", "design": {"compound": "CoSn2", "pad_additive": "Cu", "pad_percent": 40, "solder_additive": "none", "solder_percent": 50}, "formula": "Co5Cu3Sn16", "started_from": "a measured structure of the plain compound (Annales de Chimie (Paris), page 175, 1969; Crystallography Open Database 1524261)", "space_group_of_that_start": "I4/mcm", "method": "r²SCAN, at 0 K, with the cell and atoms relaxed and without spin–orbit coupling", "check_against_measurements": {"summary": "For plain compounds the change of volume passed its check against diffraction, where differences between two missed by 1.6 percentage points (root mean square, 106 crystals), or 2.1 for those of Fe and Co (19). So did an additive's effect on it in alloys without Fe or Co, missing by 0.8 in 10 series. The heat was compared with calorimetry on 52 crystals, and on 11 additions, whose effects it missed by 3.7 kJ for each mole of atoms, against a bar of 2.5, and the energy above rivals is unchecked.", "properties": {"change of volume": {"bar": "missed, with an error in an additive's effect of 1.01 percentage points in alloys with Fe or Co, the only ones that missed, against a bar of 1 and 1.7 for predicting no change", "least_change_taken_as_resolved": "2.2 percentage points"}, "heat of reaction": {"bar": "missed, with an error in a change of 11 kJ for each mole of atoms, against a bar of 8 and 27 for predicting no change", "least_change_taken_as_resolved": "11.1 kJ/mol of atoms"}}}, "warnings": "The compound is in the lowest of the ordered structures that were tried, which isn't always the one that is known, and it may form only when hot or under pressure. Most measured compounds of Cu, Ni, Fe and Co give out more heat than is calculated, so a positive heat needn't mean that one doesn't form. The rivals are the elements and a list of binary compounds, calculated in the same way, with no solid solutions or ternary compounds. Phonons aren't tested.", "volume_change_on_forming_from_the_solid_elements_percent": -13.8, "heat_of_formation_kJ_per_mole_of_atoms": 4.15, "energy_above_its_rivals_kJ_per_mole_of_atoms": 5.89, "rivals_lowest_mixture_by_shares_of_the_atoms": {"Sn": 0.333, "CoSn": 0.417, "CuSn": 0.25}, "largest_move_of_an_atom_on_relaxing_angstrom": 0.12, "largest_strain_of_the_cells_shape_percent": 0.0, "passes_the_test_of_stability": true, "test_of_stability": "On relaxing, no atom moves by over 0.6 Å and the cell's shape strains by at most 12%. The crystal also lies at most 5 kJ for each mole of atoms above its rivals, or, if the compound without additives already lies above its own rivals, at most 5 kJ more than that.", "volume_cubic_angstrom_per_atom": 18.98, "density_g_per_cm3": 8.693, "structure_before_relaxing": {"cell_angstrom": [[-4.5346, 4.5346, 5.498], [4.5346, -4.5346, 5.498], [4.5346, 4.5346, -5.498]], "symbols": ["Co", "Co", "Sn", "Sn", "Sn", "Sn", "Co", "Cu", "Sn", "Sn", "Sn", "Sn", "Cu", "Co", "Sn", "Sn", "Sn", "Sn", "Cu", "Co", "Sn", "Sn", "Sn", "Sn"], "fractional_positions": [[0.75, 0.75, 0.0], [0.0, -0.0, 0.0], [0.033, 0.375, 0.158], [0.967, 0.125, 0.342], [0.875, 0.717, 0.342], [0.125, 0.783, 0.158], [0.25, 0.25, 0.0], [0.5, 0.5, 0.0], [0.533, 0.875, 0.158], [0.467, 0.625, 0.342], [0.375, 0.217, 0.342], [0.625, 0.283, 0.158], [0.5, -0.0, 0.5], [0.75, 0.25, 0.5], [0.783, 0.625, 0.658], [0.717, 0.375, 0.842], [0.625, 0.967, 0.842], [0.875, 0.033, 0.658], [0.0, 0.5, 0.5], [0.25, 0.75, 0.5], [0.283, 0.125, 0.658], [0.217, 0.875, 0.842], [0.125, 0.467, 0.842], [0.375, 0.533, 0.658]]}, "structure_after_relaxing": {"cell_angstrom": [[-4.5452, 4.5452, 5.5124], [4.5452, -4.5452, 5.5124], [4.5452, 4.5452, -5.5124]], "symbols": ["Co", "Co", "Sn", "Sn", "Sn", "Sn", "Co", "Cu", "Sn", "Sn", "Sn", "Sn", "Cu", "Co", "Sn", "Sn", "Sn", "Sn", "Cu", "Co", "Sn", "Sn", "Sn", "Sn"], "fractional_positions": [[0.73958, 0.73958, -0.0], [0.0, -0.0, -0.0], [0.04585, 0.37231, 0.15732], [0.95415, 0.11147, 0.32646], [0.88233, 0.71509, 0.33618], [0.11147, 0.78501, 0.15732], [0.26042, 0.26042, -0.0], [0.5, 0.5, -0.0], [0.54615, 0.88233, 0.16724], [0.45385, 0.62109, 0.33618], [0.37231, 0.21499, 0.32646], [0.62109, 0.28491, 0.16724], [0.5, -0.0, 0.5], [0.75, 0.25, 0.5], [0.78501, 0.62769, 0.67354], [0.71509, 0.37891, 0.83276], [0.62769, 0.95415, 0.84268], [0.88853, 0.04585, 0.67354], [0.0, 0.5, 0.5], [0.25, 0.75, 0.5], [0.28491, 0.11767, 0.66382], [0.21499, 0.88853, 0.84268], [0.11767, 0.45385, 0.83276], [0.37891, 0.54615, 0.66382]]}, "additives_sites": "One ordered arrangement, the lowest that the learned potential PET-MAD found on relaxing candidates. It also gave the starting volume.", "moments_from_a_parallel_start_bohr_magnetons": [0.25, 1.1, -0.01, -0.01, -0.01, -0.01, 0.25, -0.01, -0.01, -0.01, -0.01, -0.01, -0.01, 0.68, -0.01, -0.01, -0.01, -0.01, -0.01, 0.68, -0.01, -0.01, -0.01, -0.01], "unused_percentage": "Where the design's additive is \"none\", nothing is added, and the percentage beside it has no effect.", "run_times": ["search of arrangements with the learned potential PET-MAD (24 atoms): 44 s on 16 vCPUs (AMD EPYC).", "r²SCAN relaxation of the cell (24 atoms): 865 s on 16 vCPUs (Intel Xeon).", "r²SCAN relaxation of the cell (24 atoms): 1,359 s on 60 vCPUs (AMD EPYC)."]}